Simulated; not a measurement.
{"formula": "Mo5B2P", "space_group": "I4/mcm", "property": "vacancy", "of": {"defect": "P vacancy", "charge": 0}, "method": {"name": "r²SCAN supercell, relaxed in a fixed cell", "program": "dft", "known_error": "In 25 pure metals the vacancy's energy was 0.3 eV from the measured one on average and up to 1.1 eV off; no alloy or metallic compound was checked, and of magnetic compounds only two oxides, whose O vacancies were 0.3 and 0.9 eV too high."}, "notes": ["It is in a supercell of 80 atoms that repeats every 11.0 Å.", "In the compound the chemical potential of P is at most its element's, and wherever it is lower, the vacancy costs less by as much."], "values": {"formation_energy_with_its_atom_put_in_its_element_eV": 2.89, "the_same_with_no_atom_moved_eV": 3.1, "element_as": "black P (space group Cmce; measured enthalpies usually start from red P or else from white P, which lies higher)", "change_of_net_moment_muB": 0.0}, "structure": {"cell": {"a": 5.972, "c": 11.091}, "sites": [["Mo", "4c", 0, 0, 0], ["Mo", "16l", 0.1664, 0.6664, 0.14], ["B", "8h", 0.3818, 0.8818, 0], ["P", "4a", 0, 0, 0.25]], "relaxed_in": "r²SCAN", "starting_structure": "a calculated one from the Materials Cloud three-dimensional crystals database, as copied in the data set Massive Atomic Diversity"}, "ground_state": {"method": "r²SCAN", "program": "dft", "energy_above_hull_meV_per_atom": 0, "magnetic_order": "none"}, "notes_on_the_results": {"notes": ["Relaxing moves the nearest atoms: 10 Mo by 0.05 Å inwards on average.", "A learned potential (PET-OMat) gave DFT its first guess, and found no other low minimum by pushing the atoms around this vacancy."]}, "run_times": {"this_property": ["The learned potential PET-OMat, relaxations of a supercell with a vacancy (79 atoms, 1 defect position): 39 s on 16 vCPUs (AMD EPYC).", "r²SCAN relaxation in a fixed cell, 2 runs (3×3×3 k-mesh): 44 s (80 atoms, 4 steps) and 54 s (79 atoms, 5 steps) on 16 vCPUs (AMD EPYC).", "r²SCAN single point, 5 runs: from 34 s (79 atoms, 3×3×3 k-mesh) to 1.8 min (79 atoms, 144 k-points) on 16 vCPUs (AMD EPYC), summing to 5.7 min.", "r²SCAN single point (16 atoms, 135 k-points): 10 s on 4 vCPUs (AMD EPYC).", "Together these used 2.1 vCPU-hours.", "Its runs, timed or not, include those on the perfect crystal, but not any shared ones behind its element's energy."]}}